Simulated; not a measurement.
{"formula": "Sr2RhTaO6", "space_group": "I4/m", "property": "quasiparticle band gap", "method": {"name": "G₀W₀ from r²SCAN, without phonons or spin–orbit coupling, but for the values that name the coupling", "program": "dft", "known_error": "In our tests on nine compounds of Fe, Co, Ni, Ru or Pt without moments, whose gaps are under 3 eV, G₀W₀ from r²SCAN missed the measured gap by 0.25 eV on average, and was usually too wide."}, "notes": ["For the gap with spin–orbit coupling, each band edge is moved as the coupling moves it in r²SCAN.", "Excitons absorb light below this gap: by some tens of meV in a covalent semiconductor, by up to several tenths of an eV in an oxide, and by 1 to 4 eV where molecular ions or separate groups, such as NO₂⁻ or VO₄³⁻, hold them.", "The DFT code gives the quasiparticle levels, and our own scripts extrapolate them in plane waves and k-points and interpolate them onto a denser mesh of k-points.", "Coordinates of k are in the reciprocal axes of the conventional cell."], "structure": {"cell": {"a": 5.593, "c": 8.001}, "sites": [["Sr", "4d", 0, 0.5, 0.25], ["Rh", "2a", 0, 0, 0], ["Ta", "2b", 0, 0, 0.5], ["O", "4e", 0, 0, 0.2534], ["O", "8h", 0.2157, 0.2913, 0]], "relaxed_in": "r²SCAN", "starting_structure": "a calculated one, made by putting other elements into a structure from the Materials Project or the Crystallography Open Database and relaxing it with the learned potential PET-OMat"}, "values": {"band_gap_eV": 2.99, "gap_type": "indirect, but nearly direct", "valence_top_at": "zone-boundary point k = (0.5, 0.5, 0)", "conduction_bottom_at": "Γ", "least_direct_gap_eV": 3.01, "least_direct_gap_at": "zone-boundary point k = (0, 0, 1)", "numerical_error_eV": 0.06, "quasiparticle_weight_at_valence_top": 0.75, "quasiparticle_weight_at_conduction_bottom": 0.77, "gap_between_the_same_states_in_r²SCAN_eV": 1.56, "gap_between_the_same_states_with_bare_exchange_eV": 12.3, "band_gap_with_spin_orbit_eV": 2.95, "gap_type_with_spin_orbit": "direct, or nearly so", "valence_top_with_spin_orbit_at": "zone-boundary point k = (0, 0, 1)", "conduction_bottom_with_spin_orbit_at": "zone-boundary point k = (0, 0, 1)", "least_direct_gap_with_spin_orbit_eV": 2.95}, "ground_state": {"method": "r²SCAN", "program": "dft", "energy_above_hull_meV_per_atom": 0, "band_gap_eV": 1.56, "band_gap_with_spin_orbit_eV": 1.52, "magnetic_order": "none"}, "notes_on_the_results": {"notes": ["Other k-points, in another valley or along a flat band, lie so near an edge in energy that whether the gap is direct is too close to tell. Taken at face value, the valence band is about as high at the zone-boundary point k = (0, 0, 1) as at the zone-boundary point k = (0.5, 0.5, 0), and the conduction band is 0.01 eV higher at the zone-boundary point k = (0, 0, 1) than at Γ.", "On 64 k-points, with the screening and the empty bands cut off at 100 eV, G₀W₀'s gap is an unconverged 2.80 eV. Extrapolating the mesh, from 16 and 64 points, changes that by +0.01 eV. Extrapolating the basis, by runs with harder PAW files and cutoffs of up to 260 eV on a coarser mesh, and by a remainder that is fitted to higher cutoffs in small cells, changes it by +0.19 eV. The numerical error is about ±0.06 eV, mostly from the basis."]}, "run_times": {"this_property": ["G₀W₀@r²SCAN quasiparticle energies with their ground state, 6 runs (10 atoms): from 8 s (4 k-points, 327 bands, 100 eV screening cutoff) to 36 s (4 k-points, 1,241 bands, 260 eV screening cutoff) on 4 vCPUs (Intel Xeon), summing to 1.8 min.", "r²SCAN single point with band energies (10 atoms, 4×4×4 k-mesh, bands at 7 k-points): 6 s on 4 vCPUs (Intel Xeon).", "r²SCAN+SOC single point with band energies (10 atoms, 4×4×4 k-mesh, with a search for the band edges over many further k-points): 9 s on 16 vCPUs (Intel Xeon).", "Together these used 9.9 vCPU-minutes."]}}